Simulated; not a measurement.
{"formula": "CuBS2", "space_group": "I-42d", "property": "Seebeck coefficient against doping and temperature", "of": {"carriers": "holes"}, "method": {"name": "Boltzmann equation at a constant relaxation time, on r²SCAN's bands with spin–orbit coupling", "program": "The DFT code and BoltzTraP2 26.3.1", "known_error": "In our only tests with gaps over 1 eV in r²SCAN, on three oxides and TiCoSb, whose gaps reach 2.2 eV, it fell short of all 14 measured coefficients, typically by a third."}, "notes": ["BoltzTraP2 interpolated the bands from 141 k-points that symmetry leaves distinct, and misses further points near the edges by about 2 meV.", "Each mass is that of one parabolic band with as many holes and the same conductivity or Seebeck coefficient.", "The values without an axis are for grains of all orientations side by side.", "While one sign of carrier conducts, the coefficient depends on how the relaxation time changes with energy, and not on its length. The second set of values has scattering in proportion to the density of states, which in doped crystals missed measurements by more, nearly always falling short, and sometimes had the wrong sign.", "Doping only moves the Fermi level in the static crystal's bands, which is crude at 10²¹ per cm³. Phonon drag and polarons are left out, and whether the crystal can be so doped or so heated isn't calculated.", "The remaining notes are on the crystal's structure and ground state.", "r²SCAN puts Cu's and Ag's filled d levels too high, so such a compound's gap is typically 0.6 to 1.1 eV too narrow, and can close."], "caution": "Some of these results are doubtful; see the notes after them.", "values": {"net_doping_per_cm3": [1e+18, 1e+19, 1e+20, 1e+21], "seebeck_coefficient_microvolt_per_K": {"300 K": [523, 332, 184, 112], "600 K": [713, 516, 329, 175], "900 K": [789, 591, 395, 211]}, "seebeck_coefficient_with_scattering_by_density_of_states_microvolt_per_K": {"300 K": [410, 218, 67, 3], "600 K": [555, 358, 173, 51], "900 K": [650, 452, 259, 100]}, "seebeck_coefficient_by_axis_microvolt_per_K": {"a": {"300 K": [534, 342, 189, 114], "600 K": [720, 523, 334, 178], "900 K": [793, 595, 399, 214]}, "c": {"300 K": [503, 313, 172, 108], "600 K": [699, 502, 317, 168], "900 K": [780, 582, 387, 205]}}, "conductivity_over_relaxation_time_1e18_per_ohm_m_s": {"300 K": [0.028, 0.28, 2.5, 20], "600 K": [0.021, 0.2, 2.0, 17], "900 K": [0.016, 0.16, 1.6, 14]}, "conductivity_over_relaxation_time_by_axis_1e18_per_ohm_m_s": {"a": {"300 K": [0.027, 0.27, 2.6, 21], "600 K": [0.021, 0.21, 2.1, 18], "900 K": [0.017, 0.17, 1.7, 15]}, "c": {"300 K": [0.031, 0.3, 2.4, 18], "600 K": [0.019, 0.19, 1.8, 15], "900 K": [0.014, 0.14, 1.4, 12]}}, "fermi_level_below_the_valence_band_top_eV": {"300 K": [-0.08, -0.02, 0.06, 0.17], "600 K": [-0.26, -0.14, -0.01, 0.13], "900 K": [-0.48, -0.3, -0.12, 0.08]}, "conductivity_mass_in_electron_masses": {"300 K": [0.99, 1.0, 1.1, 1.4], "600 K": [1.4, 1.4, 1.4, 1.7], "900 K": [1.8, 1.8, 1.8, 2.0]}, "seebeck_mass_in_electron_masses": {"300 K": [1.3, 1.3, 1.8, 4.1], "600 K": [2.7, 2.8, 3.0, 3.8], "900 K": [3.3, 3.3, 3.3, 3.5]}, "highest_power_factor_over_relaxation_time_1e10_W_per_m_K2_s": {"300 K": 25, "600 K": 52, "900 K": 63}, "doping_at_that_power_factor_per_cm3": {"300 K": 1e+21, "600 K": 1e+21, "900 K": 1e+21}, "seebeck_coefficient_at_that_power_factor_microvolt_per_K": {"300 K": 112, "600 K": 175, "900 K": 211}, "gap_of_these_bands_eV": 1.95}, "structure": {"cell": {"a": 4.988, "c": 9.041}, "sites": [["Cu", "4a", 0, 0, 0], ["B", "4b", 0, 0, 0.5], ["S", "8d", 0.303, 0.25, 0.125]], "relaxed_in": "r²SCAN", "starting_structure": "a calculated one from the Materials Project"}, "ground_state": {"method": "r²SCAN", "program": "dft", "energy_above_hull_meV_per_atom": 0, "magnetic_order": "none"}, "notes_on_the_results": {"notes": ["The bands have a gap of 1.95 eV, against a gap of 1.95 eV without spin–orbit coupling.", "Within 0.3 eV of their top, the valence bands have maxima at Γ (one valley), at a point near k = (0.62, 0, 0) (4 valleys, 0.18 eV lower), at Γ (one valley, 0.26 eV lower) and at Γ (one valley, 0.28 eV lower). Here k is in the reciprocal axes of the conventional cell. Valleys with a barrier of under 15 meV between them count as one.", "The highest power factor is sought among the dopings of 10¹⁷ to 10²¹ per cm³ that give the coefficient the carriers' own sign, and leave the Fermi level within 0.5 eV of the gap. At 300, 600 and 900 K it is still rising at one of those limits."]}, "run_times": {"this_property": ["r²SCAN+SOC single point with band energies, 2 runs (8 atoms, 75 k-points): 16 s (bands at 48 k-points) and 25 s (bands at 97 k-points) on 16 vCPUs (AMD EPYC).", "r²SCAN+SOC single point with band energies (8 atoms, 75 k-points, bands at 20 k-points): 17 s on 4 vCPUs (AMD EPYC).", "BoltzTraP2, band interpolation and Boltzmann transport (8 atoms, 16 bands, 141 irreducible k-points): 13 s on 4 vCPUs (Intel Xeon).", "BoltzTraP2, band interpolation and search for valleys (8 atoms, 16 bands, 141 irreducible k-points): 4 s on 4 vCPUs (Intel Xeon).", "Together these used 13 vCPU-minutes."]}}